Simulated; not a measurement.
{"formula": "Y3Mg3RhAl2", "space_group": "P-62m", "property": "Bader charges", "method": {"name": "r²SCAN, with Bader's analysis of the density", "program": "our DFT code", "known_error": "In our tests on over 100 crystals, our DFT code's and VASP's mean charges of an element differed by 0.01 e in the median, and by about 0.3 e at most, in perchlorates, where our DFT code's match a calculation with all the electrons."}, "notes": ["A Bader charge is not an oxidation state: in a salt it's usually smaller, and in an alloy it also counts how the atoms share the space.", "Our own script averages the atoms' charges, and gives any maximum of the density on a bond between two like atoms of a non-metal or metalloid to those atoms.", "Electrons between the atoms, as in an electride, count as an atom's unless the density has a maximum there."], "structure": {"cell": {"a": 7.367, "c": 4.371}, "sites": [["Y", "3f", 0.4032, 0, 0], ["Mg", "3g", 0.7659, 0, 0.5], ["Rh", "1a", 0, 0, 0], ["Al", "2d", "1/3", "2/3", 0.5]], "relaxed_in": "r²SCAN", "starting_structure": "a calculated one from the Open Quantum Materials Database"}, "values": {"mean_charges_e": {"Y": 1.48, "Mg": 1.35, "Rh": -3.53, "Al": -2.49}, "mean_basin_volumes_Å3": {"Y": 18.4, "Mg": 8.1, "Rh": 44.8, "Al": 40.6}}, "ground_state": {"method": "r²SCAN", "program": "our DFT code", "energy_above_hull_meV_per_atom": 53, "magnetic_order": "none"}, "run_times": {"this_property": ["Our DFT code, r²SCAN single point with Bader charges (9 atoms, 539 k-points): 26 s on 4 vCPUs (AMD EPYC)."]}}